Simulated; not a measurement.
{"formula": "Sc3CSe2", "space_group": "C2/m", "property": "relaxed structure and formation energy", "method": {"name": "r²SCAN", "program": "dft", "known_error": "On compounds other than oxides and halides in our tests, it missed measured formation enthalpies by 0.06 eV per atom and volumes by 1.6% on average. Its competing phases and elements may have used one too. Put on one zero, their energies agreed within 0.13 meV per atom in nine of ten, but about one magnetic run in fifty ended in another state."}, "notes": ["A learned potential took the relaxation's first steps, and DFT finished it. No distortion of lower symmetry was looked for, except any that an order of spins or orbitals brings, so the crystal may be unstable against one.", "The hull is built from a list of measured and predicted phases of these elements, in the same method. Most of those were relaxed by a learned potential and then loosely by DFT, which in a few left the potential's cell as it was.", "In our tests the cohesive energies of 22 transition metals missed by 0.4 eV per atom on average, and a compound carries its elements' errors in proportion.", "The states at the Fermi level are averaged over about 0.1 eV.", "A label such as Sc1 counts that element's sites, in the structure's order.", "The formation energy is relative to hcp Sc (ferromagnetic in r²SCAN, unlike the real metal; the moments lower that metal by about 40 meV per Sc atom), graphite and trigonal Se.", "Our list of phases has no other structure of this formula, so none was compared."], "values": {"formation_energy_eV_per_atom": -1.548, "energy_above_hull_meV_per_atom": 0, "cohesive_energy_eV_per_atom": 5.67, "band_gap_eV": 0.0, "states_at_fermi_level_per_eV_per_atom": 0.36, "unenhanced_sommerfeld_coefficient_mJ_per_K2_per_mol_of_atoms": 0.86, "density_g_per_cm3": 4.77, "volume_Å3_per_atom": 17.68, "magnetic_order": "none", "dimensions_of_bonding": 3, "is_polar": false, "nearest_neighbours_Å": {"Sc–C": 2.37, "Sc–Se": 2.62}, "neighbours": {"Sc1": "2 C at 2.37 Å (101° apart), 4 Se (1 at 2.62, 1 at 2.65 and 2 at 2.81 Å) and 7 Sc (1 at 3.03, 2 at 3.45 and 4 at 3.46 Å) [ScC₂Se₄ octahedron, angles 76 to 101°]", "Sc2": "2 C at 2.37 and 2.38 Å (100° apart), 4 Se at 2.65 to 2.87 Å and 7 Sc (1 at 3.06 and 6 at 3.45 to 3.47 Å) [ScC₂Se₄ octahedron, angles 78 to 100°]", "C": "6 Sc (4 at 2.37 and 2 at 2.38 Å)", "Se1": "6 Sc (2 at 2.65 and 4 at 2.66 Å)", "Se2": "6 Sc (2 at 2.62 and 4 at 2.86 Å)", "Se3": "6 Sc (2 at 2.65, 2 at 2.81 and 2 at 2.87 Å)"}, "lowest_mixture_of_other_formulas": [{"formula": "Sc6CSe5", "space_group": "C2/m", "share_of_atoms": 0.5, "formation_energy_eV_per_atom": -1.71, "structure_is_by_analogy": true}, {"formula": "Sc2CSe", "space_group": "P6_3/mmc", "share_of_atoms": 0.5, "formation_energy_eV_per_atom": -1.387, "structure_is_from": "OQMD"}], "energy_above_that_mixture_meV_per_atom": 0}, "structure": {"cell": {"a": 6.3, "b": 10.901, "c": 6.53, "beta": 108.9}, "sites": [["Sc", "4i", 0.2999, 0, 0.7948], ["Sc", "8j", 0.2454, 0.3154, 0.7913], ["C", "4g", 0, 0.3326, 0], ["Se", "2a", 0, 0, 0], ["Se", "2d", 0, 0.5, 0.5], ["Se", "4h", 0, 0.1587, 0.5]], "relaxed_in": "r²SCAN", "before_relaxation": {"source": "a guess, made by putting other elements into another crystal's structure, and relaxing or resizing it with learned potentials", "space_group": "C2/m", "cell": {"a": 6.313, "b": 10.919, "c": 6.538, "beta": 108.83}, "sites": [["Sc", "4i", 0.3008, 0, 0.7971], ["Sc", "8j", 0.2467, 0.3154, 0.7937], ["C", "4g", 0, 0.3328, 0], ["Se", "2a", 0, 0, 0], ["Se", "2d", 0, 0.5, 0.5], ["Se", "4h", 0, 0.1588, 0.5]]}}, "notes_on_the_results": {"notes": ["Through its 2 C and 4 Se, each Sc shares edges with 12 Sc, and corners with 6 Sc (Sc–C/Se–Sc 169 to 180°).", "The relaxed crystal is itself among the listed phases, one built by analogy with a form of Sc₃PSe₂.", "No lower state came from starting with parallel spins."]}, "run_times": {"relaxation_and_ground_state": ["The learned potential PET-MAD, first guess at the structure, which DFT may not use (12 atoms): 16 s on 4 vCPUs (AMD EPYC).", "r²SCAN single point, 2 runs (12 atoms): 18 s (45 k-points, spin-polarised) and 20 s (180 k-points, light settings) on 4 vCPUs (AMD EPYC).", "r²SCAN single point, 3 runs (12 atoms): from 8 s (180 k-points, spin-polarised, light settings) to 14 s (448 k-points) on 16 vCPUs (AMD EPYC), summing to 32 s.", "r²SCAN relaxation (12 atoms, 192 k-points, 5 steps): 14 s on 16 vCPUs (AMD EPYC).", "r²SCAN single point with band energies (12 atoms, 240 k-points, bands at 306 k-points): 22 s on 16 vCPUs (AMD EPYC).", "Together these used 22 vCPU-minutes."]}}